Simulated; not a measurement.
{"material": "Pt(001) on InTaO₄(010) (wolframite structure)", "family": "metal films on oxides and halides", "design": {"metal": "Pt(001)", "substrate": "InTaO4(010)"}, "interface": "Pt(001) on InTaO₄(010) (wolframite structure)", "metal_structure": "fcc", "model": "A clean film on a clean face, at 0 K. It is strained to a common cell with at least six of its atoms to a layer, and never to a smaller one or a multiple of that, even where the two lattices match, so it usually meets the face at many different sites. The work of adhesion is the work to part them, or twice the metal's surface energy if that is less. The contact angle follows from it by the Young–Dupré equation.", "method": "r²SCAN+rVV10 with PAW at 450 eV, in the DFT code. The learned potential PET-MAD searched for the face's reconstruction and the film's placing, and DFT relaxed the lowest that it found, with the ceramic's lower half held and the film's outer layers rigid. There is no dipole correction. Each material's crystal and surface energy, and an insulator's band edges, were calculated once beforehand, and aren't among this design's timed runs.", "check_against_measurements": {"summary": "The work of adhesion was compared with published wetting, mostly read at second hand (Harding 1970, Ogino 1973, Li 1992, Gladkikh 2015, and others). Nearly all is of liquid drops, whose works were divided by 0.78, the median ratio of the liquids' measured tensions to the calculated surface energies. On 46 pairs, changes were 0.73 J/m² off, against 0.84 for predicting none, but changes of substrate alone were no better than predicting none, and Fe, Co and Ni on silica came out about 1 J/m² too low. So the least change is supported only for a change of metal. A single contact angle, fitted to all pairs, does better, at 0.60. Pairs that reacted in the laboratory were left out, though some are allowed here, such as Ti on MgO. The angle was not scored, and the height and the barrier are unchecked. Three pairs that were found later, on Y₂O₃ and BaTiO₃, were missed by 0.4 to 0.6 J/m², and leave those figures nearly as they are. Only 16 of the listed crystals were compared, so the rest are unchecked, as are films of Sb, Bi and compounds.", "properties": {"work of adhesion": {"bar": "missed, with an error in a change of 0.73 J/m² where at most 0.45 was allowed, and 73% of signs right where 80% were needed", "least_change_taken_as_resolved": "0.8 J/m²"}}, "failed": {"a work of adhesion's change between two substrates": "an error in a change of 0.68 J/m², against a bar of 0.45 and 0.60 for predicting no change"}}, "warnings": ["There is no Hubbard U, and no spin unless the metal is a magnet, so electrons that pass to the oxide's cations are poorly described."], "work_of_adhesion_J_per_m2": 1.38, "work_to_part_J_per_m2": 1.38, "work_to_part_before_sides_relax_J_per_m2": 1.93, "work_to_part_by_PET_MAD_J_per_m2": 0.86, "given_back_as_sides_relax_J_per_m2": {"film": 0.11, "ceramic": 0.45}, "contact_angle_degrees": 117, "metal_surface_energy_J_per_m2": 2.5, "ceramic_surface_energy_mean_of_both_faces_J_per_m2": 1.17, "first_layer_above_highest_ceramic_atom_angstrom": 2.04, "first_layer_to_nearest_ceramic_atom": {"Pt–O": {"least_angstrom": 2.15, "mean_angstrom": 2.54, "film_atoms": 13, "film_atoms_near_the_least": 8, "near_means_within_angstrom": 0.35}, "Pt–In": {"least_angstrom": 2.61, "mean_angstrom": 3.07, "film_atoms": 13, "film_atoms_near_the_least": 6, "near_means_within_angstrom": 0.35}, "Pt–Ta": {"least_angstrom": 3.43, "mean_angstrom": 3.88, "film_atoms": 13, "film_atoms_near_the_least": 4, "near_means_within_angstrom": 0.35}}, "in_the_top_angstrom_of_a_cell_of_the_bare_face": "2 O and 1 In", "area_angstrom2": 99.6, "film_principal_strains": [0.0319, -0.0366], "angle_as_laid_between_film_shortest_in_plane_bond_and_face_shortest_repeat_degrees": 35.9, "k_mesh": [3, 3, 1], "electron_barrier_with_HSE06_edges_eV": 2.22, "ceramic_HSE06_gap_on_its_mesh_eV": 5.46, "barrier_range_over_the_middle_atoms_eV": 0.14, "barrier_definition": "The bulk's HSE06 conduction edge, lined up on the electrostatic potential at the slab's middle atoms, less the slab's r²SCAN+rVV10 Fermi level. The range is the span of those atoms' line-ups. That span is between single sites of a thin, relaxed slab, and isn't the mean's error. In 173 test designs the innermost atoms alone moved the mean by at most about 0.25 eV.", "bulk_HSE06_and_r2SCAN_edges_seconds_on_16_CPUs": 35, "crystals": ["InTaO₄ is indexed in P2/c, with a = 4.831 Å, b = 5.777 Å, c = 5.155 Å, β = 91.3°, as DFT relaxed it. It started from the Crystallography Open Database's entry 4329321, which PET-MAD relaxed first."], "structure_relaxed_by_PET_MAD": {"cell_angstrom": [[-0.219, 9.66, 0.0], [-10.31, 0.0, 0.0], [0.0, 0.0, 29.242]], "elements": ["O", "O", "O", "O", "O", "O", "O", "O", "In", "In", "In", "In", "Ta", "Ta", "Ta", "Ta", "O", "O", "O", "O", "O", "O", "O", "O", "O", "O", "O", "O", "O", "O", "O", "O", "Ta", "Ta", "Ta", "Ta", "In", "In", "In", "In", "O", "O", "O", "O", "O", "O", "O", "O", "O", "O", "O", "O", "O", "O", "O", "O", "In", "In", "In", "In", "Ta", "Ta", "Ta", "Ta", "O", "O", "O", "O", "O", "O", "O", "O", "O", "O", "O", "O", "O", "O", "O", "O", "Ta", "Ta", "Ta", "Ta", "In", "In", "In", "In", "O", "O", "O", "O", "O", "O", "O", "O", "Pt", "Pt", "Pt", "Pt", "Pt", "Pt", "Pt", "Pt", "Pt", "Pt", "Pt", "Pt", "Pt", "Pt", "Pt", "Pt", "Pt", "Pt", "Pt", "Pt", "Pt", "Pt", "Pt", "Pt", "Pt", "Pt", "Pt", "Pt", "Pt", "Pt", "Pt", "Pt", "Pt", "Pt", "Pt", "Pt", "Pt", "Pt", "Pt", "Pt", "Pt", "Pt", "Pt", "Pt", "Pt", "Pt", "Pt", "Pt", "Pt", "Pt", "Pt", "Pt"], "positions_angstrom": [[-2.293, 1.256, 5.5], [-7.448, 1.256, 5.5], [-2.403, 6.086, 5.5], [-7.558, 6.086, 5.5], [-0.39, 3.577, 5.501], [-5.544, 3.577, 5.501], [-0.499, 8.406, 5.501], [-5.654, 8.406, 5.501], [-3.864, 0.001, 6.025], [-9.018, 0.001, 6.025], [-3.973, 4.831, 6.025], [-9.128, 4.831, 6.025], [-1.342, 2.416, 6.626], [-6.496, 2.416, 6.626], [-1.451, 7.246, 6.626], [-6.606, 7.246, 6.626], [-4.913, 1.354, 7.151], [-10.067, 1.354, 7.151], [-5.022, 6.184, 7.151], [-10.177, 6.184, 7.151], [-2.926, 3.478, 7.151], [-8.081, 3.478, 7.151], [-3.035, 8.308, 7.151], [-8.19, 8.308, 7.151], [-0.385, 3.458, 8.292], [-5.54, 3.458, 8.292], [-0.495, 8.288, 8.292], [-5.65, 8.288, 8.292], [-2.3, 1.372, 8.292], [-7.455, 1.372, 8.292], [-2.409, 6.202, 8.292], [-7.564, 6.202, 8.292], [-3.92, 2.414, 8.741], [-9.075, 2.414, 8.741], [-4.03, 7.244, 8.741], [-9.184, 7.244, 8.741], [-1.508, 9.659, 9.555], [-6.662, 9.659, 9.555], [-1.398, 4.83, 9.555], [-6.553, 4.83, 9.555], [-3.17, 3.668, 9.925], [-8.324, 3.668, 9.925], [-3.279, 8.497, 9.925], [-8.434, 8.497, 9.925], [-4.672, 1.162, 9.925], [-9.827, 1.162, 9.925], [-4.782, 5.992, 9.925], [-9.936, 5.992, 9.925], [-2.094, 1.15, 11.286], [-7.23, 1.155, 11.344], [-2.209, 6.008, 11.27], [-7.368, 5.996, 11.329], [-0.589, 3.651, 11.271], [-5.739, 3.66, 11.33], [-0.704, 8.509, 11.285], [-5.875, 8.502, 11.344], [-4.088, 9.658, 11.616], [-9.236, 9.659, 11.616], [-3.966, 4.834, 11.615], [-9.14, 4.822, 11.615], [-1.331, 2.399, 12.474], [-6.479, 2.414, 12.53], [-1.467, 7.26, 12.472], [-6.628, 7.243, 12.528], [-4.835, 1.362, 12.937], [-9.992, 1.358, 12.925], [-4.988, 6.206, 12.888], [-10.148, 6.199, 12.89], [-2.961, 3.458, 12.892], [-8.12, 3.45, 12.889], [-3.117, 8.298, 12.926], [-8.273, 8.293, 12.937], [-0.379, 3.483, 14.01], [-5.562, 3.457, 14.171], [-0.542, 8.314, 14.067], [-5.71, 8.285, 14.202], [-2.256, 1.342, 14.068], [-7.397, 1.369, 14.203], [-2.42, 6.171, 14.007], [-7.546, 6.196, 14.169], [-3.906, 2.414, 14.468], [-9.04, 2.436, 14.461], [-4.067, 7.218, 14.46], [-9.202, 7.24, 14.466], [-1.289, -0.003, 15.358], [-6.444, -0.004, 15.594], [-1.401, 4.827, 15.198], [-6.554, 4.829, 15.535], [-3.015, 3.559, 15.682], [-8.39, 3.737, 15.661], [-3.189, 8.268, 15.77], [-8.564, 8.414, 15.794], [-4.538, 1.236, 15.795], [-9.916, 1.383, 15.771], [-4.714, 5.913, 15.657], [-10.094, 6.092, 15.675], [-4.737, 14.872, 17.711], [-5.508, 8.866, 17.945], [-6.958, 6.615, 17.844], [-6.367, 12.699, 17.843], [-7.817, 10.447, 17.945], [-9.395, 8.258, 17.772], [-10.971, 6.012, 17.641], [-8.812, 14.107, 17.711], [-10.322, 11.843, 17.723], [-11.816, 9.656, 17.949], [-3.003, 7.473, 17.722], [-12.664, 13.304, 17.649], [-3.928, 11.053, 17.77], [-2.514, 5.65, 19.656], [-3.482, 9.257, 19.835], [-4.962, 7.012, 19.816], [-4.364, 13.122, 19.724], [-5.879, 10.819, 19.834], [-7.442, 8.492, 19.835], [-8.958, 6.188, 19.725], [-6.769, 14.486, 19.824], [-8.356, 12.299, 19.816], [-9.839, 10.054, 19.835], [-11.24, 7.778, 19.777], [-10.802, 13.658, 19.656], [-12.391, 11.534, 19.776], [-4.791, 14.856, 21.779], [-5.449, 8.912, 21.779], [-6.985, 6.683, 21.779], [-6.327, 12.627, 21.779], [-7.862, 10.398, 21.779], [-9.398, 8.169, 21.779], [-10.933, 5.94, 21.779], [-8.74, 14.113, 21.779], [-10.275, 11.884, 21.779], [-11.811, 9.655, 21.779], [-3.037, 7.426, 21.779], [-12.688, 13.37, 21.779], [-3.914, 11.141, 21.779], [-2.598, 5.568, 23.742], [-3.475, 9.284, 23.742], [-5.011, 7.054, 23.742], [-4.352, 12.999, 23.742], [-5.888, 10.77, 23.742], [-7.424, 8.54, 23.742], [-8.959, 6.311, 23.742], [-6.765, 14.485, 23.742], [-8.301, 12.256, 23.742], [-9.836, 10.026, 23.742], [-11.372, 7.797, 23.742], [-10.714, 13.742, 23.742], [-12.249, 11.513, 23.742]]}, "structure_relaxed_by_DFT": {"cell_angstrom": [[-0.219, 9.66, 0.0], [-10.31, 0.0, 0.0], [0.0, 0.0, 29.242]], "elements": ["O", "O", "O", "O", "O", "O", "O", "O", "In", "In", "In", "In", "Ta", "Ta", "Ta", "Ta", "O", "O", "O", "O", "O", "O", "O", "O", "O", "O", "O", "O", "O", "O", "O", "O", "Ta", "Ta", "Ta", "Ta", "In", "In", "In", "In", "O", "O", "O", "O", "O", "O", "O", "O", "O", "O", "O", "O", "O", "O", "O", "O", "In", "In", "In", "In", "Ta", "Ta", "Ta", "Ta", "O", "O", "O", "O", "O", "O", "O", "O", "O", "O", "O", "O", "O", "O", "O", "O", "Ta", "Ta", "Ta", "Ta", "In", "In", "In", "In", "O", "O", "O", "O", "O", "O", "O", "O", "Pt", "Pt", "Pt", "Pt", "Pt", "Pt", "Pt", "Pt", "Pt", "Pt", "Pt", "Pt", "Pt", "Pt", "Pt", "Pt", "Pt", "Pt", "Pt", "Pt", "Pt", "Pt", "Pt", "Pt", "Pt", "Pt", "Pt", "Pt", "Pt", "Pt", "Pt", "Pt", "Pt", "Pt", "Pt", "Pt", "Pt", "Pt", "Pt", "Pt", "Pt", "Pt", "Pt", "Pt", "Pt", "Pt", "Pt", "Pt", "Pt", "Pt", "Pt", "Pt"], "positions_angstrom": [[-2.293, 1.256, 5.5], [-7.448, 1.256, 5.5], [-2.403, 6.086, 5.5], [-7.558, 6.086, 5.5], [-0.39, 3.577, 5.501], [-5.544, 3.577, 5.501], [-0.499, 8.406, 5.501], [-5.654, 8.406, 5.501], [-3.864, 0.001, 6.025], [-9.018, 0.001, 6.025], [-3.973, 4.831, 6.025], [-9.128, 4.831, 6.025], [-1.342, 2.416, 6.626], [-6.496, 2.416, 6.626], [-1.451, 7.246, 6.626], [-6.606, 7.246, 6.626], [-4.913, 1.354, 7.151], [-10.067, 1.354, 7.151], [-5.022, 6.184, 7.151], [-10.177, 6.184, 7.151], [-2.926, 3.478, 7.151], [-8.081, 3.478, 7.151], [-3.035, 8.308, 7.151], [-8.19, 8.308, 7.151], [-0.385, 3.458, 8.292], [-5.54, 3.458, 8.292], [-0.495, 8.288, 8.292], [-5.65, 8.288, 8.292], [-2.3, 1.372, 8.292], [-7.455, 1.372, 8.292], [-2.409, 6.202, 8.292], [-7.564, 6.202, 8.292], [-3.92, 2.414, 8.741], [-9.075, 2.414, 8.741], [-4.03, 7.244, 8.741], [-9.184, 7.244, 8.741], [-1.508, 9.659, 9.555], [-6.662, 9.659, 9.555], [-1.398, 4.83, 9.555], [-6.553, 4.83, 9.555], [-3.17, 3.668, 9.925], [-8.324, 3.668, 9.925], [-3.279, 8.497, 9.925], [-8.434, 8.497, 9.925], [-4.672, 1.162, 9.925], [-9.827, 1.162, 9.925], [-4.782, 5.992, 9.925], [-9.936, 5.992, 9.925], [-2.098, 1.154, 11.272], [-7.231, 1.159, 11.322], [-2.208, 6.009, 11.254], [-7.369, 5.999, 11.309], [-0.589, 3.649, 11.255], [-5.737, 3.659, 11.309], [-0.698, 8.504, 11.271], [-5.875, 8.499, 11.322], [-4.091, 9.658, 11.629], [-9.234, 9.659, 11.629], [-3.965, 4.835, 11.623], [-9.141, 4.823, 11.623], [-1.332, 2.399, 12.468], [-6.478, 2.415, 12.519], [-1.464, 7.259, 12.467], [-6.628, 7.243, 12.519], [-4.837, 1.375, 12.922], [-10.002, 1.364, 12.908], [-4.988, 6.209, 12.87], [-10.152, 6.194, 12.886], [-2.955, 3.464, 12.887], [-8.119, 3.449, 12.87], [-3.104, 8.293, 12.908], [-8.269, 8.283, 12.922], [-0.383, 3.495, 13.998], [-5.566, 3.469, 14.148], [-0.542, 8.302, 14.063], [-5.701, 8.288, 14.168], [-2.255, 1.354, 14.063], [-7.405, 1.368, 14.168], [-2.413, 6.162, 13.996], [-7.541, 6.187, 14.147], [-3.906, 2.432, 14.468], [-9.045, 2.443, 14.454], [-4.061, 7.213, 14.454], [-9.2, 7.225, 14.468], [-1.29, -0.002, 15.359], [-6.444, -0.002, 15.567], [-1.399, 4.829, 15.215], [-6.553, 4.829, 15.55], [-3.038, 3.587, 15.688], [-8.404, 3.754, 15.627], [-3.183, 8.285, 15.723], [-8.56, 8.436, 15.737], [-4.546, 1.219, 15.736], [-9.923, 1.369, 15.722], [-4.7, 5.9, 15.625], [-10.067, 6.068, 15.686], [-4.788, 14.894, 17.711], [-5.511, 8.859, 17.917], [-6.987, 6.635, 17.848], [-6.338, 12.676, 17.848], [-7.813, 10.452, 17.917], [-9.395, 8.265, 17.741], [-10.985, 6.016, 17.645], [-8.758, 14.079, 17.711], [-10.293, 11.822, 17.716], [-11.816, 9.654, 17.968], [-3.03, 7.488, 17.716], [-12.648, 13.292, 17.646], [-3.927, 11.044, 17.741], [-2.549, 5.613, 19.638], [-3.496, 9.272, 19.798], [-4.974, 7.017, 19.786], [-4.34, 13.073, 19.708], [-5.87, 10.804, 19.793], [-7.452, 8.505, 19.793], [-8.983, 6.236, 19.708], [-6.771, 14.485, 19.784], [-8.349, 12.293, 19.785], [-9.827, 10.037, 19.798], [-11.292, 7.762, 19.759], [-10.774, 13.697, 19.639], [-12.34, 11.546, 19.759], [-4.796, 14.856, 21.708], [-5.455, 8.911, 21.708], [-6.99, 6.682, 21.708], [-6.332, 12.627, 21.708], [-7.867, 10.397, 21.708], [-9.403, 8.168, 21.708], [-10.939, 5.939, 21.708], [-8.745, 14.113, 21.708], [-10.28, 11.884, 21.708], [-11.816, 9.654, 21.708], [-3.042, 7.425, 21.708], [-12.693, 13.37, 21.708], [-3.919, 11.14, 21.708], [-2.603, 5.568, 23.671], [-3.48, 9.283, 23.671], [-5.016, 7.054, 23.671], [-4.358, 12.998, 23.671], [-5.893, 10.769, 23.671], [-7.429, 8.54, 23.671], [-8.964, 6.311, 23.671], [-6.77, 14.484, 23.671], [-8.306, 12.255, 23.671], [-9.842, 10.026, 23.671], [-11.377, 7.797, 23.671], [-10.719, 13.741, 23.671], [-12.254, 11.512, 23.671]]}, "run_times": ["search of a film's placings with PET-MAD (148 atoms): 103 s on 16 vCPUs (AMD EPYC).", "r²SCAN+rVV10 relaxation of a slab, 5 runs (52 to 148 atoms): 65 to 652 s each on 16 vCPUs (AMD EPYC, Intel Xeon).", "r²SCAN+rVV10 levels of a slab (148 atoms): 142 s on 16 vCPUs (AMD EPYC)."]}